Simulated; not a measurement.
{"formula": "Na3PuO4(O2)", "space_group": "P2_1/c", "property": "refractive index and optical absorption", "method": {"name": "r²SCAN by independent particles, moved to HSE06's gap, without excitons, local fields, phonons or spin–orbit coupling", "program": "dft", "known_error": "We have no test on magnets, and in our tests on 54 other crystals with direct gaps over 1.2 eV, it missed the refractive index measured below the gap by 3% on average."}, "notes": ["Spin–orbit coupling, which is left out, splits a partly filled f shell, and may change the gap and this spectrum markedly.", "The onsets share the error of HSE06's gap. We have no test on such magnets, and in our tests on four magnetic dioxides of actinides HSE06 missed the measured gap by 0.3 eV on average.", "The remaining notes are on the crystal's structure and ground state.", "A partly filled 5f shell has several states in r²SCAN, and a calculation can end in one that is up to 0.1 eV per atom above the lowest, with another gap and another ranking of the magnetic orders.", "r²SCAN puts the filled 5f levels of plutonium too high and the empty ones too low, so the real gap may be much wider than r²SCAN's, as it was by 1.5 to 2 eV in our tests of three dioxides.", "With spin–orbit coupling a gap in r²SCAN is usually too narrow, so it needn't be nearer the real one than the gap without.", "r²SCAN can choose the wrong magnetic order, or give one to a crystal that really has none."], "caution": "The crystal's structure or ground state is in some doubt; see the notes after the results.", "structure": {"cell": {"a": 5.305, "b": 6.056, "c": 9.929, "beta": 122.09}, "sites": [["Na", "2a", 0, 0, 0], ["Na", "4e", 0.2468, 0.051, 0.7669], ["Pu", "2d", 0.5, 0, 0.5], ["O", "4e", 0.102, 0.5924, 0.0196], ["O", "4e", 0.2367, 0.0478, 0.2765], ["O", "4e", 0.4555, 0.2032, 0.0326]], "relaxed_in": "r²SCAN", "starting_structure": "a calculated one from the Alexandria database"}, "values": {"refractive_index_at_long_wavelengths": 1.98, "electronic_permittivity": 3.9, "refractive_index_at_589_nm": 2.12, "refractive_index_at_589_nm_by_polarisation": {"along b": 2.05, "nearly perpendicular to the ab plane": 2.07, "at 10° from a": 2.23}, "birefringence_at_long_wavelengths": 0.061, "birefringence_at_589_nm": 0.189, "abbe_number": null, "onset_of_direct_absorption_at_1_per_μm_eV": 2.69, "onset_above_band_gap_eV": 0.16, "onset_of_direct_absorption_at_10_per_μm_eV": 2.94, "direct_absorption_at_589_nm_per_μm": 0, "efficiency_of_an_ideal_solar_cell_0.5_μm_thick_by_direct_absorption_percent": 8.9}, "ground_state": {"method": "r²SCAN", "program": "dft", "energy_above_hull_meV_per_atom": 62, "magnetic_order": "antiferromagnetic"}, "notes_on_the_results": {"notes": ["Every transition is moved up by 1.11 eV, which makes the least direct gap 2.55 eV, as in HSE06. The band gap in HSE06 is 2.52 eV, and without phonons nothing is absorbed between the two.", "The transition across r²SCAN's least direct gap is forbidden or nearly so: its Kane energy 2|p|²/m is under 0.01 eV. No transition at that point up to 3.0 eV higher has a mean Kane energy of 1 eV.", "Some polarisation reaches 1 per μm at 2.65 eV, and at 2.74 eV all of them do, a spread of 0.09 eV. The first polarisation lies at 17° from a and the last along b, 88° apart.", "Up to 10 eV, the mean ε₂, smoothed by 0.1 eV, has 6 peaks, of which the lowest in energy and the most prominent are 3.0 at 3.1 eV, 4.2 at 3.9 eV, 2.8 at 6.3 eV and 5.2 at 7.8 eV.", "The mean index rises by 0.1965 from 656 to 486 nm, for an Abbe number of 5.7, which doesn't count, since the crystal absorbs at or near those wavelengths.", "Sunlight (AM1.5G) offers 5.9 mA/cm² above the band gap of 2.52 eV, of which a film 500 nm thick on a mirror, with no reflection at its front, absorbs 4.4. With only the radiative loss of a perfect absorber with that gap, a film's efficiency would be 8.9%.", "In a magnet one shift for all transitions is crude, and those within an ion's own shell, which colour many such crystals, are missing. Local fields, which are strong in a molecule or a molecular ion, would lower the index most along its bonds, and can halve the birefringence. With Pu, spin–orbit coupling could lower the edge by anything from almost nothing to about 1.2 eV, and no value from this spectrum is corrected for that. If p, d or f levels of Pu form a band edge, spin–orbit coupling mixes them, which can brighten a weak or forbidden transition, though not one that parity forbids, and can shrink the spread between polarisations. r²SCAN misplaces the f levels of Pu, so the transitions from or to them are unreliable.", "The remaining notes are on the crystal's structure and ground state.", "The ground state's moments on plutonium are the spins alone, without the orbital moments that spin–orbit coupling brings. The real moments on plutonium, and their order, may be quite different, or they may vanish.", "The ground state's band edges weren't searched for again with spin–orbit coupling, so its gap with that may be too wide."]}, "run_times": {"this_property": ["HSE06 single point with band energies, 2 runs (40 atoms, 16 k-points, bands at 4 k-points, spin-polarised): 14 min each on 32 vCPUs (Intel Xeon).", "PBEsol+U single point, 2 runs (40 atoms, 8 k-points, spin-polarised): 90 s to 2.0 min each on 4 vCPUs (Intel Xeon).", "PBEsol+U search for the lowest filling of the orbitals (40 atoms, 8 k-points, spin-polarised, light settings): 97 s on 4 vCPUs (Intel Xeon).", "r²SCAN single point with independent-particle optics, 2 runs (40 atoms, 80 k-points, spin-polarised): 2.8 min (1 k-point for the optics, 99 empty bands) and 71 min (165 empty bands, k·p interpolation between the k-points) on 16 vCPUs (Intel Xeon).", "Together these used 35 vCPU-hours."]}}